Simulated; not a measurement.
{"formula": "KTh2V3O12", "space_group": "C2/c", "property": "spin–orbit splittings at the band edges", "method": {"name": "r²SCAN with spin–orbit coupling", "program": "dft", "known_error": "In our tests on 11 semiconductors with no atom heavier than tellurium, r²SCAN's split-off energies were typically 5% under the measured ones (in Carrier and Wei, arXiv:cond-mat/0403409), while its gaps are usually too narrow, and its spin splittings have had only one test against measurement (Sakano et al., arXiv:1205.3005)."}, "notes": ["The bands, and so the gap, were made self-consistent with spin–orbit coupling, with no atom moved.", "The crystal has an inversion, which with time reversal keeps every level twofold, so no band's spins are split.", "Coordinates of k are in the reciprocal axes of the conventional cell.", "The remaining notes are on the crystal's structure and ground state.", "In a chromate or an alkali metal's vanadate, the gap in r²SCAN can be too wide, as four were by 15 to 23% in our tests."], "values": {"r²SCAN_gap_without_the_coupling_eV": 3.73, "r²SCAN_gap_with_the_coupling_eV": 3.73, "valence_top_at": "Γ", "conduction_bottom_at": "zone-boundary point k = (1, 0, 0)", "valence_spin_splitting_meV": 0, "valence_spin_splitting_coefficient_α_eV_Å": 0, "conduction_spin_splitting_meV": 0, "conduction_spin_splitting_coefficient_α_eV_Å": 0}, "structure": {"cell": {"a": 18.538, "b": 7.121, "c": 8.12, "beta": 101.02}, "sites": [["K", "4e", 0, 0.118, 0.25], ["Th", "8f", 0.1537, 0.4074, 0.0356], ["V", "4e", 0, 0.6096, 0.25], ["V", "8f", 0.1894, 0.0821, 0.6843], ["O", "8f", 0.0313, 0.2636, 0.9253], ["O", "8f", 0.076, 0.4725, 0.2454], ["O", "8f", 0.1391, 0.1168, 0.1662], ["O", "8f", 0.1497, 0.2621, 0.5628], ["O", "8f", 0.2039, 0.1498, 0.8906], ["O", "8f", 0.2195, 0.4624, 0.324]], "relaxed_in": "r²SCAN", "starting_structure": "a calculated one from the Materials Project"}, "ground_state": {"method": "r²SCAN", "program": "dft", "energy_above_hull_meV_per_atom": 0, "magnetic_order": "none"}, "notes_on_the_results": {"notes": ["Without the coupling, neither edge is a threefold level that lies clear of the other bands, so no split-off energy is given."]}, "run_times": {"this_property": ["r²SCAN+SOC single point with band energies (36 atoms, 24 k-points, with a search for the band edges over many further k-points): 40 s on 16 vCPUs (AMD EPYC)."]}}